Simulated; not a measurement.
{"material": "amorphous Nb₀.₈Al₀.₂O₂.₃ on GaN", "family": "amorphous insulators on GaN and silicon carbide", "design": {"channel": "GaN", "host": "Nb", "guest": "Al", "share": 0.2, "nitrogen": 0}, "what": "one periodic stack of amorphous Nb₀.₈Al₀.₂O₂.₃ and GaN(0001), with two interfaces", "formula": "Al6Ga120Nb24H18N120O78", "method": "Quenched from the melt with the learned potential PET-MAD, and partly relaxed in r²SCAN with the channel's inner planes held. The barriers use this stack's line-up, HSE06 edges for the channel, and dielectric-dependent PBE0 edges for the vibrating glass. The channel is two mirrored halves, whose backs are capped with hydrogen and face each other across a gap.", "check_against_measurements": {"summary": "Barriers for holes were compared with 18 photoemission values from three groups, mostly of simple oxides on GaN. A change of insulator within one group's values was 0.63 eV off, against 1.03 eV for predicting no change, but among the metal oxides alone it was hardly better than predicting no change. Barriers for electrons failed the same check (1.6 eV off, no better than no change), and oxynitrides, the interface's own dipole and the other properties are unchecked.", "properties": {"barrier for holes": {"bar": "missed, with an error in a change of 0.63 eV, where 0.5 was allowed and predicting no change gives 1.03", "least_change_taken_as_resolved": "0.65 eV"}}, "failed": {"barrier for electrons": "an error in a change of 1.63 eV, against a bar of 0.50 and 1.60 for predicting no change"}}, "known_limit": "Against 12 measured cases on GaN and SiC, ten of this method's conduction edges were within about 0.8 eV, as often high as low. MgO's was about 3 eV too low, and that of an oxide of Al and Ti 1.5 eV too high. So a change in the barrier for electrons between insulators was no better than predicting none.", "caveats": ["By our own rule, a cell is partly crystallised if its cations' strongest Bragg peak is over half a perfect crystal's. Glassy ones have 0.15 to 0.4 of it, and some lie between.", "The hybrid's gaps of these glasses can miss those of real films by about 2 eV either way. Silica's is 9.9 eV against a measured 8.9 (Afanas'ev and Stesmans, 2000), and MgO's barriers on GaN are 2.3 eV for holes and 0.1 for electrons, against a measured 1.2 and 2.8 (Supardan and colleagues, 2019)."], "quench_ps": 13.8, "partly_crystallised": false, "strongest_bragg_peak_of_the_cations": 0.291, "barriers_ev": {"electrons": 0.665, "holes": 1.674}, "r2scan_gap_at_one_k_point_ev": 2.348, "largest_force_left_ev_angstrom": 0.106, "structure_from_learned_potential": {"lattice_angstrom": [[9.567, 5.524, 0.0], [-9.567, 5.524, 0.0], [0.0, 0.0, 50.196]], "sites_fractional": [["Ga", 0.9999, 0.5041, 0.5602], ["Ga", 0.1659, 0.8356, 0.5572], ["Ga", 0.9973, 0.0026, 0.5598], ["Ga", 0.1654, 0.3341, 0.5587], ["Ga", 0.3322, 0.6681, 0.5589], ["Ga", 0.3315, 0.1644, 0.5583], ["Ga", 0.4966, 0.4927, 0.5598], ["Ga", 0.6663, 0.8309, 0.5592], ["Ga", 0.5003, 0.0012, 0.5581], ["Ga", 0.6698, 0.3327, 0.5579], ["Ga", 0.8372, 0.6705, 0.5608], ["Ga", 0.8307, 0.1662, 0.5578], ["N", 0.1659, 0.6674, 0.5457], ["N", 0.3333, 0.9997, 0.5451], ["N", 0.1658, 0.1686, 0.5466], ["N", 0.3341, 0.5005, 0.5465], ["N", 0.5001, 0.8327, 0.5468], ["N", 0.5005, 0.33, 0.546], ["N", 0.6646, 0.6618, 0.5478], ["N", 0.8301, 0.9988, 0.5454], ["N", 0.6657, 0.1648, 0.5448], ["N", 0.8351, 0.5029, 0.5464], ["N", 0.0004, 0.8392, 0.5459], ["N", 0.9982, 0.3358, 0.5469], ["Ga", 0.1663, 0.6664, 0.5072], ["Ga", 0.3334, 0.0, 0.5068], ["Ga", 0.1661, 0.1664, 0.5075], ["Ga", 0.3339, 0.5001, 0.5076], ["Ga", 0.5003, 0.8333, 0.5076], ["Ga", 0.5002, 0.3329, 0.5073], ["Ga", 0.6667, 0.6657, 0.5082], ["Ga", 0.833, 0.9997, 0.5072], ["Ga", 0.6665, 0.1663, 0.5067], ["Ga", 0.8341, 0.5009, 0.5077], ["Ga", 0.9996, 0.8343, 0.5074], ["Ga", 0.9996, 0.3341, 0.5076], ["N", 0.0, 0.5, 0.4945], ["N", 0.1667, 0.8333, 0.4945], ["N", 0.0, 0.0, 0.4945], ["N", 0.1667, 0.3333, 0.4945], ["N", 0.3333, 0.6667, 0.4945], ["N", 0.3333, 0.1667, 0.4945], ["N", 0.5, 0.5, 0.4945], ["N", 0.6667, 0.8333, 0.4945], ["N", 0.5, 0.0, 0.4945], ["N", 0.6667, 0.3333, 0.4945], ["N", 0.8333, 0.6667, 0.4945], ["N", 0.8333, 0.1667, 0.4945], ["Ga", 0.0, 0.5, 0.4555], ["Ga", 0.1667, 0.8333, 0.4555], ["Ga", 0.0, 0.0, 0.4555], ["Ga", 0.1667, 0.3333, 0.4555], ["Ga", 0.3333, 0.6667, 0.4555], ["Ga", 0.3333, 0.1667, 0.4555], ["Ga", 0.5, 0.5, 0.4555], ["Ga", 0.6667, 0.8333, 0.4555], ["Ga", 0.5, 0.0, 0.4555], ["Ga", 0.6667, 0.3333, 0.4555], ["Ga", 0.8333, 0.6667, 0.4555], ["Ga", 0.8333, 0.1667, 0.4555], ["N", 0.1667, 0.6667, 0.4427], ["N", 0.3333, 1.0, 0.4427], ["N", 0.1667, 0.1667, 0.4427], ["N", 0.3333, 0.5, 0.4427], ["N", 0.5, 0.8333, 0.4427], ["N", 0.5, 0.3333, 0.4427], ["N", 0.6667, 0.6667, 0.4427], ["N", 0.8333, 1.0, 0.4427], ["N", 0.6667, 0.1667, 0.4427], ["N", 0.8333, 0.5, 0.4427], ["N", 0.0, 0.8333, 0.4427], ["N", 1.0, 0.3333, 0.4427], ["Ga", 0.1667, 0.6667, 0.4037], ["Ga", 0.3333, 1.0, 0.4037], ["Ga", 0.1667, 0.1667, 0.4037], ["Ga", 0.3333, 0.5, 0.4037], ["Ga", 0.5, 0.8333, 0.4037], ["Ga", 0.5, 0.3333, 0.4037], ["Ga", 0.6667, 0.6667, 0.4037], ["Ga", 0.8333, 1.0, 0.4037], ["Ga", 0.6667, 0.1667, 0.4037], ["Ga", 0.8333, 0.5, 0.4037], ["Ga", 0.0, 0.8333, 0.4037], ["Ga", 1.0, 0.3333, 0.4037], ["N", 0.0, 0.5, 0.391], ["N", 0.1667, 0.8333, 0.391], ["N", 0.0, 0.0, 0.391], ["N", 0.1667, 0.3333, 0.391], ["N", 0.3333, 0.6667, 0.391], ["N", 0.3333, 0.1667, 0.391], ["N", 0.5, 0.5, 0.391], ["N", 0.6667, 0.8333, 0.391], ["N", 0.5, 0.0, 0.391], ["N", 0.6667, 0.3333, 0.391], ["N", 0.8333, 0.6667, 0.391], ["N", 0.8333, 0.1667, 0.391], ["Ga", 0.0, 0.5, 0.352], ["Ga", 0.1667, 0.8333, 0.352], ["Ga", 0.0, 0.0, 0.352], ["Ga", 0.1667, 0.3333, 0.352], ["Ga", 0.3333, 0.6667, 0.352], ["Ga", 0.3333, 0.1667, 0.352], ["Ga", 0.5, 0.5, 0.352], ["Ga", 0.6667, 0.8333, 0.352], ["Ga", 0.5, 0.0, 0.352], ["Ga", 0.6667, 0.3333, 0.352], ["Ga", 0.8333, 0.6667, 0.352], ["Ga", 0.8333, 0.1667, 0.352], ["N", 0.1667, 0.6667, 0.3392], ["N", 0.3333, 1.0, 0.3392], ["N", 0.1667, 0.1667, 0.3392], ["N", 0.3333, 0.5, 0.3392], ["N", 0.5, 0.8333, 0.3392], ["N", 0.5, 0.3333, 0.3392], ["N", 0.6667, 0.6667, 0.3392], ["N", 0.8333, 1.0, 0.3392], ["N", 0.6667, 0.1667, 0.3392], ["N", 0.8333, 0.5, 0.3392], ["N", 0.0, 0.8333, 0.3392], ["N", 1.0, 0.3333, 0.3392], ["H", 0.3333, 1.0, 0.3189], ["H", 0.1667, 0.1667, 0.3189], ["H", 0.3333, 0.5, 0.3189], ["H", 0.5, 0.8333, 0.3189], ["H", 0.6667, 0.6667, 0.3189], ["H", 0.6667, 0.1667, 0.3189], ["H", 0.8333, 0.5, 0.3189], ["H", 0.0, 0.8333, 0.3189], ["H", 1.0, 0.3333, 0.3189], ["Ga", 0.0027, 0.4975, 0.0011], ["Ga", 0.1721, 0.834, 0.9984], ["Ga", 0.0029, 0.0022, 0.9983], ["Ga", 0.1693, 0.3304, 0.0021], ["Ga", 0.3367, 0.6636, 0.9982], ["Ga", 0.3373, 0.1697, 0.9996], ["Ga", 0.5025, 0.4994, 0.9997], ["Ga", 0.6681, 0.831, 0.0012], ["Ga", 0.5047, 0.9992, 0.0012], ["Ga", 0.6695, 0.3316, 0.0021], ["Ga", 0.8378, 0.6664, 0.0012], ["Ga", 0.8375, 0.1659, 0.001], ["N", 0.1705, 0.6672, 0.0116], ["N", 0.3366, 0.001, 0.0118], ["N", 0.1689, 0.1641, 0.0135], ["N", 0.337, 0.4997, 0.0131], ["N", 0.4989, 0.8292, 0.0128], ["N", 0.5045, 0.3349, 0.0127], ["N", 0.6706, 0.6648, 0.0131], ["N", 0.8351, 0.998, 0.0125], ["N", 0.6698, 0.1653, 0.0138], ["N", 0.8375, 0.4998, 0.0133], ["N", 0.0059, 0.8358, 0.0115], ["N", 0.0028, 0.3323, 0.0141], ["Ga", 0.1679, 0.6672, 0.0511], ["Ga", 0.3334, 0.0003, 0.0512], ["Ga", 0.1667, 0.1659, 0.0518], ["Ga", 0.3341, 0.5005, 0.0517], ["Ga", 0.4992, 0.8321, 0.0517], ["Ga", 0.5001, 0.3337, 0.0517], ["Ga", 0.6669, 0.666, 0.0518], ["Ga", 0.8342, 0.9999, 0.0515], ["Ga", 0.6672, 0.1663, 0.0522], ["Ga", 0.8342, 0.5002, 0.0521], ["Ga", 0.0016, 0.8347, 0.051], ["Ga", 0.0004, 0.3332, 0.0523], ["N", 0.0, 0.5, 0.0645], ["N", 0.1667, 0.8333, 0.0645], ["N", 0.0, 0.0, 0.0645], ["N", 0.1667, 0.3333, 0.0645], ["N", 0.3333, 0.6667, 0.0645], ["N", 0.3333, 0.1667, 0.0645], ["N", 0.5, 0.5, 0.0645], ["N", 0.6667, 0.8333, 0.0645], ["N", 0.5, 0.0, 0.0645], ["N", 0.6667, 0.3333, 0.0645], ["N", 0.8333, 0.6667, 0.0645], ["N", 0.8333, 0.1667, 0.0645], ["Ga", 0.0, 0.5, 0.1035], ["Ga", 0.1667, 0.8333, 0.1035], ["Ga", 0.0, 0.0, 0.1035], ["Ga", 0.1667, 0.3333, 0.1035], ["Ga", 0.3333, 0.6667, 0.1035], ["Ga", 0.3333, 0.1667, 0.1035], ["Ga", 0.5, 0.5, 0.1035], ["Ga", 0.6667, 0.8333, 0.1035], ["Ga", 0.5, 0.0, 0.1035], ["Ga", 0.6667, 0.3333, 0.1035], ["Ga", 0.8333, 0.6667, 0.1035], ["Ga", 0.8333, 0.1667, 0.1035], ["N", 0.1667, 0.6667, 0.1162], ["N", 0.3333, 1.0, 0.1162], ["N", 0.1667, 0.1667, 0.1162], ["N", 0.3333, 0.5, 0.1162], ["N", 0.5, 0.8333, 0.1162], ["N", 0.5, 0.3333, 0.1162], ["N", 0.6667, 0.6667, 0.1162], ["N", 0.8333, 1.0, 0.1162], ["N", 0.6667, 0.1667, 0.1162], ["N", 0.8333, 0.5, 0.1162], ["N", 0.0, 0.8333, 0.1162], ["N", 1.0, 0.3333, 0.1162], ["Ga", 0.1667, 0.6667, 0.1552], ["Ga", 0.3333, 1.0, 0.1552], ["Ga", 0.1667, 0.1667, 0.1552], ["Ga", 0.3333, 0.5, 0.1552], ["Ga", 0.5, 0.8333, 0.1552], ["Ga", 0.5, 0.3333, 0.1552], ["Ga", 0.6667, 0.6667, 0.1552], ["Ga", 0.8333, 1.0, 0.1552], ["Ga", 0.6667, 0.1667, 0.1552], ["Ga", 0.8333, 0.5, 0.1552], ["Ga", 0.0, 0.8333, 0.1552], ["Ga", 1.0, 0.3333, 0.1552], ["N", 0.0, 0.5, 0.168], ["N", 0.1667, 0.8333, 0.168], ["N", 0.0, 0.0, 0.168], ["N", 0.1667, 0.3333, 0.168], ["N", 0.3333, 0.6667, 0.168], ["N", 0.3333, 0.1667, 0.168], ["N", 0.5, 0.5, 0.168], ["N", 0.6667, 0.8333, 0.168], ["N", 0.5, 0.0, 0.168], ["N", 0.6667, 0.3333, 0.168], ["N", 0.8333, 0.6667, 0.168], ["N", 0.8333, 0.1667, 0.168], ["Ga", 0.0, 0.5, 0.207], ["Ga", 0.1667, 0.8333, 0.207], ["Ga", 0.0, 0.0, 0.207], ["Ga", 0.1667, 0.3333, 0.207], ["Ga", 0.3333, 0.6667, 0.207], ["Ga", 0.3333, 0.1667, 0.207], ["Ga", 0.5, 0.5, 0.207], ["Ga", 0.6667, 0.8333, 0.207], ["Ga", 0.5, 0.0, 0.207], ["Ga", 0.6667, 0.3333, 0.207], ["Ga", 0.8333, 0.6667, 0.207], ["Ga", 0.8333, 0.1667, 0.207], ["N", 0.1667, 0.6667, 0.2197], ["N", 0.3333, 1.0, 0.2197], ["N", 0.1667, 0.1667, 0.2197], ["N", 0.3333, 0.5, 0.2197], ["N", 0.5, 0.8333, 0.2197], ["N", 0.5, 0.3333, 0.2197], ["N", 0.6667, 0.6667, 0.2197], ["N", 0.8333, 1.0, 0.2197], ["N", 0.6667, 0.1667, 0.2197], ["N", 0.8333, 0.5, 0.2197], ["N", 0.0, 0.8333, 0.2197], ["N", 1.0, 0.3333, 0.2197], ["H", 0.3333, 1.0, 0.24], ["H", 0.1667, 0.1667, 0.24], ["H", 0.3333, 0.5, 0.24], ["H", 0.5, 0.8333, 0.24], ["H", 0.6667, 0.6667, 0.24], ["H", 0.6667, 0.1667, 0.24], ["H", 0.8333, 0.5, 0.24], ["H", 0.0, 0.8333, 0.24], ["H", 1.0, 0.3333, 0.24], ["O", 0.5104, 0.5261, 0.963], ["O", 0.4612, 0.4304, 0.5952], ["O", 0.6475, 0.808, 0.9651], ["O", 0.3028, 0.3528, 0.7464], ["O", 0.9084, 0.0291, 0.6487], ["O", 0.1982, 0.1633, 0.7908], ["O", 0.3242, 0.6311, 0.9612], ["Nb", 0.4263, 0.6606, 0.6708], ["Al", 0.1748, 0.211, 0.7271], ["O", 0.6644, 0.0213, 0.6339], ["Nb", 0.2089, 0.8701, 0.9249], ["O", 0.1094, 0.9582, 0.6705], ["Nb", 0.4104, 0.3036, 0.6231], ["O", 0.1045, 0.4561, 0.9179], ["O", 0.5179, 0.3558, 0.7785], ["O", 0.9085, 0.951, 0.7838], ["O", 0.0613, 0.5251, 0.7675], ["O", 0.1306, 0.2103, 0.694], ["O", 0.4965, 0.4255, 0.6506], ["O", 0.1786, 0.8421, 0.5946], ["O", 0.5342, 0.8212, 0.7005], ["Nb", 0.1541, 0.8826, 0.7293], ["O", 0.8022, 0.1474, 0.5948], ["Nb", 0.8052, 0.9946, 0.6147], ["O", 0.3409, 0.2042, 0.9639], ["O", 0.7233, 0.1834, 0.9183], ["O", 0.2893, 0.7216, 0.6727], ["O", 0.3899, 0.4825, 0.8089], ["Nb", 0.9055, 0.4737, 0.6557], ["O", 0.7664, 0.2907, 0.6472], ["Nb", 0.9457, 0.3979, 0.7928], ["O", 0.3587, 0.6615, 0.7476], ["O", 0.4909, 0.1882, 0.6315], ["O", 0.407, 0.9853, 0.9151], ["O", 0.1954, 0.2676, 0.9151], ["O", 0.1549, 0.3543, 0.5956], ["O", 0.0166, 0.0336, 0.9624], ["Nb", 0.5699, 0.0072, 0.9296], ["O", 0.6916, 0.3131, 0.5934], ["Nb", 0.1996, 0.8273, 0.6699], ["Nb", 0.0116, 0.1462, 0.7811], ["O", 0.6818, 0.8363, 0.5963], ["O", 0.9657, 0.0276, 0.5949], ["O", 0.7879, 0.4118, 0.7947], ["O", 0.0099, 0.4768, 0.9637], ["O", 0.0128, 0.7567, 0.9129], ["O", 0.8577, 0.662, 0.9645], ["O", 0.8944, 0.4884, 0.6915], ["O", 0.6737, 0.6642, 0.7304], ["O", 0.8831, 0.6937, 0.5954], ["O", 0.3142, 0.1348, 0.5948], ["Nb", 0.2414, 0.5165, 0.8194], ["O", 0.8445, 0.1933, 0.9648], ["O", 0.047, 0.7311, 0.7036], ["O", 0.3985, 0.586, 0.9111], ["Nb", 0.5452, 0.6715, 0.9402], ["O", 0.2139, 0.8157, 0.757], ["Al", 0.6988, 0.4702, 0.7745], ["Nb", 0.1816, 0.1723, 0.9437], ["O", 0.7307, 0.64, 0.7842], ["O", 0.4211, 0.5579, 0.6998], ["O", 0.1671, 0.3329, 0.9653], ["O", 0.1899, 0.0211, 0.9217], ["O", 0.6509, 0.8416, 0.7562], ["O", 0.7832, 0.5031, 0.7435], ["O", 0.2251, 0.2175, 0.6382], ["Nb", 0.1846, 0.5035, 0.6157], ["O", 0.5306, 0.002, 0.965], ["O", 0.0322, 0.5419, 0.5976], ["O", 0.0389, 0.4667, 0.8245], ["O", 0.3186, 0.5345, 0.6431], ["O", 0.0501, 0.4407, 0.6456], ["Nb", 0.8421, 0.6395, 0.9286], ["O", 0.5987, 0.7105, 0.6548], ["O", 0.2984, 0.9326, 0.6417], ["O", 0.4873, 0.0161, 0.5946], ["Al", 0.2328, 0.6737, 0.7666], ["O", 0.2394, 0.732, 0.9001], ["Nb", 0.6512, 0.1736, 0.6191], ["O", 0.0488, 0.6855, 0.6444], ["Nb", 0.7871, 0.7862, 0.7614], ["O", 0.6599, 0.4833, 0.6937], ["O", 0.3134, 0.6544, 0.5955], ["Al", 0.0261, 0.6967, 0.6089], ["O", 0.1886, 0.0634, 0.7345], ["Nb", 0.3449, 0.341, 0.7817], ["Nb", 0.0882, 0.1046, 0.6628], ["O", 0.1958, 0.8353, 0.9608], ["O", 0.2602, 0.5392, 0.8571], ["Nb", 0.6785, 0.5892, 0.6633], ["O", 0.2903, 0.9302, 0.7025], ["O", 0.6887, 0.6633, 0.9194], ["O", 0.8243, 0.7318, 0.6837], ["O", 0.6967, 0.3334, 0.9653], ["Al", 0.1655, 0.4783, 0.9515], ["Nb", 0.2457, 0.5724, 0.8947], ["Nb", 0.8262, 0.3252, 0.9447], ["O", 0.2882, 0.6743, 0.8006], ["Al", 0.3293, 0.9929, 0.6084], ["O", 0.9378, 0.7975, 0.7393], ["Nb", 0.5224, 0.715, 0.7285], ["Nb", 0.8346, 0.6123, 0.7125], ["O", 0.1406, 0.3555, 0.7943], ["O", 0.7824, 0.5406, 0.6413], ["O", 0.0223, 0.1754, 0.7459], ["O", 0.8238, 0.4707, 0.9198], ["O", 0.8764, 0.1979, 0.7905], ["O", 0.5747, 0.8532, 0.9194]]}, "structure_after_r2scan": {"lattice_angstrom": [[9.567, 5.524, 0.0], [-9.567, 5.524, 0.0], [0.0, 0.0, 50.196]], "sites_fractional": [["Ga", 0.9995, 0.5039, 0.56], ["Ga", 0.1654, 0.8355, 0.5573], ["Ga", 0.9962, 0.0025, 0.5599], ["Ga", 0.165, 0.3343, 0.5585], ["Ga", 0.3315, 0.6676, 0.5588], ["Ga", 0.3305, 0.1643, 0.5582], ["Ga", 0.4958, 0.4921, 0.5599], ["Ga", 0.6653, 0.8303, 0.5591], ["Ga", 0.4989, 0.0009, 0.5581], ["Ga", 0.6693, 0.3327, 0.5578], ["Ga", 0.8366, 0.6698, 0.5607], ["Ga", 0.8295, 0.1655, 0.5579], ["N", 0.1655, 0.6676, 0.5457], ["N", 0.3323, 0.9996, 0.5451], ["N", 0.1646, 0.1684, 0.5466], ["N", 0.3337, 0.5004, 0.5465], ["N", 0.4993, 0.8327, 0.5468], ["N", 0.4997, 0.3298, 0.5461], ["N", 0.664, 0.6614, 0.5479], ["N", 0.8292, 0.9987, 0.5455], ["N", 0.6647, 0.1643, 0.5449], ["N", 0.8346, 0.5022, 0.5463], ["N", 1.0, 0.8393, 0.546], ["N", 0.9975, 0.3353, 0.547], ["Ga", 0.1663, 0.6666, 0.5072], ["Ga", 0.3333, 1.0, 0.5068], ["Ga", 0.1659, 0.1664, 0.5075], ["Ga", 0.3338, 0.5002, 0.5075], ["Ga", 0.5002, 0.8334, 0.5076], ["Ga", 0.5001, 0.3329, 0.5073], ["Ga", 0.6666, 0.6656, 0.5081], ["Ga", 0.8329, 0.9997, 0.5072], ["Ga", 0.6663, 0.1662, 0.5067], ["Ga", 0.8341, 0.5009, 0.5076], ["Ga", 0.9997, 0.8344, 0.5075], ["Ga", 0.9995, 0.334, 0.5076], ["N", 0.0, 0.5, 0.4945], ["N", 0.1667, 0.8333, 0.4945], ["N", 0.0, 0.0, 0.4945], ["N", 0.1667, 0.3333, 0.4945], ["N", 0.3333, 0.6667, 0.4945], ["N", 0.3333, 0.1667, 0.4945], ["N", 0.5, 0.5, 0.4945], ["N", 0.6667, 0.8333, 0.4945], ["N", 0.5, 0.0, 0.4945], ["N", 0.6667, 0.3333, 0.4945], ["N", 0.8333, 0.6667, 0.4945], ["N", 0.8333, 0.1667, 0.4945], ["Ga", 0.0, 0.5, 0.4555], ["Ga", 0.1667, 0.8333, 0.4555], ["Ga", 0.0, 0.0, 0.4555], ["Ga", 0.1667, 0.3333, 0.4555], ["Ga", 0.3333, 0.6667, 0.4555], ["Ga", 0.3333, 0.1667, 0.4555], ["Ga", 0.5, 0.5, 0.4555], ["Ga", 0.6667, 0.8333, 0.4555], ["Ga", 0.5, 0.0, 0.4555], ["Ga", 0.6667, 0.3333, 0.4555], ["Ga", 0.8333, 0.6667, 0.4555], ["Ga", 0.8333, 0.1667, 0.4555], ["N", 0.1667, 0.6667, 0.4427], ["N", 0.3333, 1.0, 0.4427], ["N", 0.1667, 0.1667, 0.4427], ["N", 0.3333, 0.5, 0.4427], ["N", 0.5, 0.8333, 0.4427], ["N", 0.5, 0.3333, 0.4427], ["N", 0.6667, 0.6667, 0.4427], ["N", 0.8333, 1.0, 0.4427], ["N", 0.6667, 0.1667, 0.4427], ["N", 0.8333, 0.5, 0.4427], ["N", 0.0, 0.8333, 0.4427], ["N", 1.0, 0.3333, 0.4427], ["Ga", 0.1667, 0.6667, 0.4037], ["Ga", 0.3333, 1.0, 0.4037], ["Ga", 0.1667, 0.1667, 0.4037], ["Ga", 0.3333, 0.5, 0.4037], ["Ga", 0.5, 0.8333, 0.4037], ["Ga", 0.5, 0.3333, 0.4037], ["Ga", 0.6667, 0.6667, 0.4037], ["Ga", 0.8333, 1.0, 0.4037], ["Ga", 0.6667, 0.1667, 0.4037], ["Ga", 0.8333, 0.5, 0.4037], ["Ga", 0.0, 0.8333, 0.4037], ["Ga", 1.0, 0.3333, 0.4037], ["N", 0.0, 0.5, 0.391], ["N", 0.1667, 0.8333, 0.391], ["N", 0.0, 0.0, 0.391], ["N", 0.1667, 0.3333, 0.391], ["N", 0.3333, 0.6667, 0.391], ["N", 0.3333, 0.1667, 0.391], ["N", 0.5, 0.5, 0.391], ["N", 0.6667, 0.8333, 0.391], ["N", 0.5, 0.0, 0.391], ["N", 0.6667, 0.3333, 0.391], ["N", 0.8333, 0.6667, 0.391], ["N", 0.8333, 0.1667, 0.391], ["Ga", 0.0, 0.5, 0.352], ["Ga", 0.1667, 0.8333, 0.352], ["Ga", 0.0, 0.0, 0.352], ["Ga", 0.1667, 0.3333, 0.352], ["Ga", 0.3333, 0.6667, 0.352], ["Ga", 0.3333, 0.1667, 0.352], ["Ga", 0.5, 0.5, 0.352], ["Ga", 0.6667, 0.8333, 0.352], ["Ga", 0.5, 0.0, 0.352], ["Ga", 0.6667, 0.3333, 0.352], ["Ga", 0.8333, 0.6667, 0.352], ["Ga", 0.8333, 0.1667, 0.352], ["N", 0.1667, 0.6667, 0.3392], ["N", 0.3333, 1.0, 0.3392], ["N", 0.1667, 0.1667, 0.3392], ["N", 0.3333, 0.5, 0.3392], ["N", 0.5, 0.8333, 0.3392], ["N", 0.5, 0.3333, 0.3392], ["N", 0.6667, 0.6667, 0.3392], ["N", 0.8333, 1.0, 0.3392], ["N", 0.6667, 0.1667, 0.3392], ["N", 0.8333, 0.5, 0.3392], ["N", 0.0, 0.8333, 0.3392], ["N", 1.0, 0.3333, 0.3392], ["H", 0.3333, 1.0, 0.3189], ["H", 0.1667, 0.1667, 0.3189], ["H", 0.3333, 0.5, 0.3189], ["H", 0.5, 0.8333, 0.3189], ["H", 0.6667, 0.6667, 0.3189], ["H", 0.6667, 0.1667, 0.3189], ["H", 0.8333, 0.5, 0.3189], ["H", 0.0, 0.8333, 0.3189], ["H", 1.0, 0.3333, 0.3189], ["Ga", 0.0004, 0.4985, 0.001], ["Ga", 0.1697, 0.8349, 0.9982], ["Ga", 0.0013, 0.0035, 0.9983], ["Ga", 0.1677, 0.3317, 0.0021], ["Ga", 0.3342, 0.6642, 0.9984], ["Ga", 0.3353, 0.1705, 0.9992], ["Ga", 0.5006, 0.5004, 0.9996], ["Ga", 0.6658, 0.8317, 0.001], ["Ga", 0.5026, 0.9999, 0.001], ["Ga", 0.6681, 0.3323, 0.002], ["Ga", 0.8356, 0.6671, 0.001], ["Ga", 0.8358, 0.1674, 0.0008], ["N", 0.1686, 0.6683, 0.0116], ["N", 0.3348, 0.0019, 0.0116], ["N", 0.1677, 0.1656, 0.0135], ["N", 0.3356, 0.5007, 0.0131], ["N", 0.4972, 0.8302, 0.0128], ["N", 0.5027, 0.3355, 0.0125], ["N", 0.6687, 0.6657, 0.013], ["N", 0.8332, 0.9991, 0.0123], ["N", 0.668, 0.1658, 0.0137], ["N", 0.8358, 0.5008, 0.0133], ["N", 0.0039, 0.8365, 0.0115], ["N", 0.0012, 0.3333, 0.014], ["Ga", 0.1676, 0.6674, 0.0511], ["Ga", 0.3331, 0.0004, 0.0511], ["Ga", 0.1666, 0.1662, 0.0518], ["Ga", 0.3339, 0.5006, 0.0517], ["Ga", 0.4989, 0.8323, 0.0516], ["Ga", 0.4998, 0.3338, 0.0516], ["Ga", 0.6666, 0.6661, 0.0518], ["Ga", 0.8339, 0.0001, 0.0514], ["Ga", 0.667, 0.1663, 0.0522], ["Ga", 0.834, 0.5003, 0.0521], ["Ga", 0.0012, 0.8347, 0.051], ["Ga", 0.0001, 0.3333, 0.0523], ["N", 0.0, 0.5, 0.0645], ["N", 0.1667, 0.8333, 0.0645], ["N", 0.0, 0.0, 0.0645], ["N", 0.1667, 0.3333, 0.0645], ["N", 0.3333, 0.6667, 0.0645], ["N", 0.3333, 0.1667, 0.0645], ["N", 0.5, 0.5, 0.0645], ["N", 0.6667, 0.8333, 0.0645], ["N", 0.5, 0.0, 0.0645], ["N", 0.6667, 0.3333, 0.0645], ["N", 0.8333, 0.6667, 0.0645], ["N", 0.8333, 0.1667, 0.0645], ["Ga", 0.0, 0.5, 0.1035], ["Ga", 0.1667, 0.8333, 0.1035], ["Ga", 0.0, 0.0, 0.1035], ["Ga", 0.1667, 0.3333, 0.1035], ["Ga", 0.3333, 0.6667, 0.1035], ["Ga", 0.3333, 0.1667, 0.1035], ["Ga", 0.5, 0.5, 0.1035], ["Ga", 0.6667, 0.8333, 0.1035], ["Ga", 0.5, 0.0, 0.1035], ["Ga", 0.6667, 0.3333, 0.1035], ["Ga", 0.8333, 0.6667, 0.1035], ["Ga", 0.8333, 0.1667, 0.1035], ["N", 0.1667, 0.6667, 0.1162], ["N", 0.3333, 1.0, 0.1162], ["N", 0.1667, 0.1667, 0.1162], ["N", 0.3333, 0.5, 0.1162], ["N", 0.5, 0.8333, 0.1162], ["N", 0.5, 0.3333, 0.1162], ["N", 0.6667, 0.6667, 0.1162], ["N", 0.8333, 1.0, 0.1162], ["N", 0.6667, 0.1667, 0.1162], ["N", 0.8333, 0.5, 0.1162], ["N", 0.0, 0.8333, 0.1162], ["N", 1.0, 0.3333, 0.1162], ["Ga", 0.1667, 0.6667, 0.1552], ["Ga", 0.3333, 1.0, 0.1552], ["Ga", 0.1667, 0.1667, 0.1552], ["Ga", 0.3333, 0.5, 0.1552], ["Ga", 0.5, 0.8333, 0.1552], ["Ga", 0.5, 0.3333, 0.1552], ["Ga", 0.6667, 0.6667, 0.1552], ["Ga", 0.8333, 1.0, 0.1552], ["Ga", 0.6667, 0.1667, 0.1552], ["Ga", 0.8333, 0.5, 0.1552], ["Ga", 0.0, 0.8333, 0.1552], ["Ga", 1.0, 0.3333, 0.1552], ["N", 0.0, 0.5, 0.168], ["N", 0.1667, 0.8333, 0.168], ["N", 0.0, 0.0, 0.168], ["N", 0.1667, 0.3333, 0.168], ["N", 0.3333, 0.6667, 0.168], ["N", 0.3333, 0.1667, 0.168], ["N", 0.5, 0.5, 0.168], ["N", 0.6667, 0.8333, 0.168], ["N", 0.5, 0.0, 0.168], ["N", 0.6667, 0.3333, 0.168], ["N", 0.8333, 0.6667, 0.168], ["N", 0.8333, 0.1667, 0.168], ["Ga", 0.0, 0.5, 0.207], ["Ga", 0.1667, 0.8333, 0.207], ["Ga", 0.0, 0.0, 0.207], ["Ga", 0.1667, 0.3333, 0.207], ["Ga", 0.3333, 0.6667, 0.207], ["Ga", 0.3333, 0.1667, 0.207], ["Ga", 0.5, 0.5, 0.207], ["Ga", 0.6667, 0.8333, 0.207], ["Ga", 0.5, 0.0, 0.207], ["Ga", 0.6667, 0.3333, 0.207], ["Ga", 0.8333, 0.6667, 0.207], ["Ga", 0.8333, 0.1667, 0.207], ["N", 0.1667, 0.6667, 0.2197], ["N", 0.3333, 1.0, 0.2197], ["N", 0.1667, 0.1667, 0.2197], ["N", 0.3333, 0.5, 0.2197], ["N", 0.5, 0.8333, 0.2197], ["N", 0.5, 0.3333, 0.2197], ["N", 0.6667, 0.6667, 0.2197], ["N", 0.8333, 1.0, 0.2197], ["N", 0.6667, 0.1667, 0.2197], ["N", 0.8333, 0.5, 0.2197], ["N", 0.0, 0.8333, 0.2197], ["N", 1.0, 0.3333, 0.2197], ["H", 0.3333, 1.0, 0.24], ["H", 0.1667, 0.1667, 0.24], ["H", 0.3333, 0.5, 0.24], ["H", 0.5, 0.8333, 0.24], ["H", 0.6667, 0.6667, 0.24], ["H", 0.6667, 0.1667, 0.24], ["H", 0.8333, 0.5, 0.24], ["H", 0.0, 0.8333, 0.24], ["H", 1.0, 0.3333, 0.24], ["O", 0.5021, 0.5249, 0.963], ["O", 0.4575, 0.4286, 0.5953], ["O", 0.6381, 0.8071, 0.9651], ["O", 0.2892, 0.344, 0.7471], ["O", 0.9028, 0.0277, 0.6488], ["O", 0.1865, 0.1537, 0.7915], ["O", 0.3192, 0.6316, 0.9613], ["Nb", 0.4259, 0.6604, 0.6705], ["Al", 0.16, 0.2013, 0.728], ["O", 0.6596, 0.0196, 0.6337], ["Nb", 0.1963, 0.8713, 0.9247], ["O", 0.0981, 0.9511, 0.6704], ["Nb", 0.403, 0.3001, 0.6229], ["O", 0.0938, 0.4535, 0.918], ["O", 0.5034, 0.3464, 0.7789], ["O", 0.8956, 0.9357, 0.7838], ["O", 0.0481, 0.5088, 0.7668], ["O", 0.1194, 0.2026, 0.6947], ["O", 0.4903, 0.4201, 0.6509], ["O", 0.1775, 0.8421, 0.5947], ["O", 0.5305, 0.8148, 0.7007], ["Nb", 0.1401, 0.8728, 0.7294], ["O", 0.7994, 0.1465, 0.5949], ["Nb", 0.8009, 0.9922, 0.6146], ["O", 0.3355, 0.2038, 0.9636], ["O", 0.7146, 0.1835, 0.9184], ["O", 0.2905, 0.7248, 0.6721], ["O", 0.3798, 0.4784, 0.8087], ["Nb", 0.9031, 0.471, 0.6559], ["O", 0.7621, 0.2911, 0.6466], ["Nb", 0.9351, 0.3842, 0.7927], ["O", 0.3459, 0.6498, 0.7467], ["O", 0.4844, 0.1846, 0.631], ["O", 0.3946, 0.9856, 0.915], ["O", 0.1875, 0.2685, 0.9151], ["O", 0.1549, 0.3535, 0.5955], ["O", 0.0113, 0.0362, 0.9625], ["Nb", 0.5587, 0.0085, 0.9292], ["O", 0.6881, 0.3126, 0.5934], ["Nb", 0.1952, 0.8253, 0.6703], ["Nb", 0.9994, 0.1307, 0.7824], ["O", 0.6761, 0.8347, 0.5961], ["O", 0.961, 0.0241, 0.595], ["O", 0.7754, 0.3953, 0.7942], ["O", 0.0057, 0.4789, 0.9638], ["O", 0.9986, 0.7595, 0.9131], ["O", 0.8463, 0.6611, 0.9642], ["O", 0.8943, 0.4803, 0.6919], ["O", 0.6559, 0.6456, 0.7318], ["O", 0.8817, 0.6895, 0.5952], ["O", 0.3096, 0.1341, 0.5946], ["Nb", 0.2302, 0.5105, 0.8194], ["O", 0.8404, 0.1958, 0.9646], ["O", 0.0392, 0.7253, 0.7029], ["O", 0.3849, 0.5884, 0.9114], ["Nb", 0.5323, 0.6701, 0.9406], ["O", 0.1999, 0.8021, 0.7565], ["Al", 0.6856, 0.4568, 0.7749], ["Nb", 0.1759, 0.1748, 0.9438], ["O", 0.7201, 0.6261, 0.7851], ["O", 0.4199, 0.5529, 0.6986], ["O", 0.1635, 0.3353, 0.9653], ["O", 0.1786, 0.0227, 0.9213], ["O", 0.6409, 0.8302, 0.7563], ["O", 0.7705, 0.4904, 0.7439], ["O", 0.2193, 0.213, 0.6386], ["Nb", 0.1834, 0.5027, 0.6155], ["O", 0.5233, 0.0027, 0.9647], ["O", 0.0316, 0.5409, 0.5974], ["O", 0.028, 0.4613, 0.8241], ["O", 0.3148, 0.5326, 0.6431], ["O", 0.0459, 0.4382, 0.6453], ["Nb", 0.8287, 0.6389, 0.9284], ["O", 0.5967, 0.7065, 0.6543], ["O", 0.2916, 0.9336, 0.6421], ["O", 0.4832, 0.0152, 0.5946], ["Al", 0.2181, 0.6591, 0.7657], ["O", 0.2237, 0.7299, 0.9], ["Nb", 0.6467, 0.1715, 0.6187], ["O", 0.046, 0.6818, 0.6443], ["Nb", 0.7742, 0.7701, 0.7617], ["O", 0.6543, 0.467, 0.6936], ["O", 0.3122, 0.6534, 0.5954], ["Al", 0.0255, 0.6953, 0.609], ["O", 0.1717, 0.0523, 0.7352], ["Nb", 0.3313, 0.3331, 0.7823], ["Nb", 0.0808, 0.1003, 0.6633], ["O", 0.1858, 0.836, 0.9606], ["O", 0.2482, 0.5362, 0.8572], ["Nb", 0.6694, 0.5794, 0.6638], ["O", 0.2803, 0.9265, 0.7029], ["O", 0.6739, 0.6608, 0.9193], ["O", 0.8073, 0.7194, 0.6863], ["O", 0.6937, 0.3353, 0.9653], ["Al", 0.1596, 0.4792, 0.9514], ["Nb", 0.2323, 0.5718, 0.8944], ["Nb", 0.8218, 0.3266, 0.9443], ["O", 0.2746, 0.6643, 0.7996], ["Al", 0.3265, 0.9942, 0.6089], ["O", 0.9252, 0.7829, 0.7396], ["Nb", 0.5131, 0.7052, 0.7287], ["Nb", 0.8247, 0.5951, 0.7125], ["O", 0.1302, 0.3465, 0.7952], ["O", 0.7807, 0.5423, 0.6419], ["O", 0.0098, 0.1663, 0.7473], ["O", 0.8151, 0.4716, 0.92], ["O", 0.8667, 0.1847, 0.7922], ["O", 0.5637, 0.8539, 0.9198]]}, "definitions": "The barrier for holes is the channel's valence edge less the insulator's, and that for electrons is the insulator's conduction edge less the channel's. By our own rule, the glass's valence edge passes over one filled level for every 20 anions, which in oxides usually puts it 0.2 to 0.7 eV under the highest, and with nitrogen can put it further. Its conduction edge passes over up to as many empty levels that are spread over fewer than ten atoms.", "run_times": ["r²SCAN and HSE06 on the channel's crystal (4 atoms): 11 s on 16 vCPUs (Intel Xeon).", "melt, quench and vibrations of the glass with PET-MAD, 6 runs (99 atoms): 1,536 to 2,650 s each on 4 vCPUs (AMD EPYC).", "r²SCAN relaxation of the glass in the DFT code, 6 runs (99 atoms): 315 to 1,066 s each on 16 vCPUs (AMD EPYC, Intel Xeon).", "levels of the glass in the DFT code, once with HSE06 and twice with dielectric-dependent PBE0, 6 runs (99 atoms): 378 to 609 s each on 16 vCPUs (AMD EPYC, Intel Xeon).", "melt and quench of the insulator on the channel with PET-MAD, 10 runs (276 atoms): 910 to 1,704 s each on 16 vCPUs (AMD EPYC, Intel Xeon).", "r²SCAN relaxation of the stack in the DFT code, 10 runs (366 atoms): 404 to 1,589 s each on 16 vCPUs (AMD EPYC, Intel Xeon)."]}